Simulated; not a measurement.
{"formula": "Ba2CuAmO6", "space_group": "I4/m", "property": "magnetic ordering temperature, exchange couplings and magnons", "method": {"name": "r²SCAN+U (U = 3 eV on Cu) fit to collinear orders' energies, with a classical Monte Carlo", "program": "The DFT code and UppASD 6.0.2", "known_error": "Our tests had too few crystals with such spins to give its error."}, "notes": ["The couplings are from the energies of collinear orders, with the relaxed crystal held. 16 runs were made, in cells of up to 20 atoms. The k-meshes have 64 to 125 points. The order's distortion, which is averaged out of the structure, is left out of these runs too. It lowers the calculated order, so the model can understate that order's stability and its ordering temperature.", "The Curie–Weiss temperature is much rougher than an ordering temperature, and can have the wrong sign where couplings compete.", "With a U the couplings and magnons may still be too strong. Classical spins order too low, which can hide that in the temperature.", "The remaining notes are on the crystal's structure and ground state.", "Nearly all the compounds of Am from which the hull is built are copies of like elements' compounds, so a missing competing phase is likelier than usual.", "A partly filled 5f shell has several states in r²SCAN, and a calculation can end in one that is up to 0.1 eV per atom above the lowest, with another gap and another ranking of the magnetic orders. In our tests against measurement, r²SCAN bound trivalent americium too weakly, by about 0.8 eV for each Am atom, and tetravalent by 0.4. So it can make americium divalent where it really isn't.", "The ground state's moments on americium are the spins alone, without the orbital moments that spin–orbit coupling brings. In trivalent americium, the usual kind, the orbital moment cancels the spin, so americium may really have no moment.", "r²SCAN puts the filled 5f levels of americium too high and the empty ones too low, so the real gap may be much wider than r²SCAN's, as it was by 1.5 to 2 eV in our tests of three dioxides.", "r²SCAN+U can choose the wrong magnetic order, or give one to a crystal that really has none."], "caution": "The crystal's structure or ground state is in some doubt; see the notes after the results.", "values": {"neel_temperature_K": null}, "structure": {"cell": {"a": 5.754, "c": 8.783}, "sites": [["Ba", "4d", 0, 0.5, 0.25], ["Cu", "2a", 0, 0, 0], ["Am", "2b", 0, 0, 0.5], ["O", "4e", 0, 0, 0.275], ["O", "8h", 0.225, 0.2567, 0]], "relaxed_in": "r²SCAN+U (U = 3 eV on Cu)", "starting_structure": "a guess, made by putting other elements into another crystal's structure, with its cell estimated from like compounds, by learned potentials and a fit to DFT's volumes"}, "ground_state": {"method": "r²SCAN+U", "program": "dft", "energy_above_hull_meV_per_atom": 0, "magnetic_order": "antiferromagnetic"}, "notes_on_the_results": {"notes": ["Because of the f moments of Am, none of the figures below is given as a value.", "They are fitted to E = −Σ J e·e over pairs of unit vectors, so a positive J favours parallel spins. There are 9 couplings, out to 8.1 Å, which take in those of longer bonds. Of the couplings, 4 are too small to tell from none, and taken as none. The fit misses the energies by 2.3 meV per spin, where those energies span 160 meV per spin. With only 7 of the couplings it misses by 4.0, so the others may be standing in for something else, and the results are rough. The spins are Cu 1.0 and Am 3.0 μB, by the orders' net moments. Spin–orbit coupling is left out, and the functional describes the f moments of Am badly, so what follows may be far from the truth.", "The chief couplings in meV, each with the first atom's number of such neighbours and how their spins lie: Cu–Am +36.6 (4 at 4.07 Å, parallel), −4.4 (2 at 4.39 Å, opposed); Cu–Cu −7.1 (4 at 5.75 Å, parallel), +5.3 (4 at 8.14 Å, parallel); Am–Am −6.0 (4 at 5.75 Å, parallel).", "All of one atom's couplings add up to: Cu +148, Am +131 meV. In such a sum each counts as positive where it favours this order. In the model, parallel spins lie 8.7 meV per spin above this order, with the structure held.", "In the model this order is stable against every small turn, so no spiral, canting or other order lies lower.", "In a classical Monte Carlo (UppASD) it orders at 330 K, against 541 K in mean field. The Curie–Weiss temperature is +233 K for these classical spins.", "Magnons, by UppASD's linear spin-wave theory without anisotropy: their band is 405 meV wide, and long waves travel at 15 km/s in the fastest direction and 5.8 in the slowest.", "With the same couplings, quantum spins that all had one S would have mean-field and Curie–Weiss temperatures (S + 1)/S times as large as these classical ones. But the model's moments differ in size, and if the real spins do too, no such factor holds.", "The remaining notes are on the crystal's structure and ground state.", "A distortion to a lower symmetry strains the crystal by up to 0.4% and shifts atoms by up to 0.03 Å, which is averaged out in the structure that is given."]}, "run_times": {"this_property": ["r²SCAN+U single point, 7 runs (spin-polarised): from 2.1 min (10 atoms, 5×5×5 k-mesh) to 7.0 min (20 atoms, 64 k-points) on 4 vCPUs (Intel Xeon), summing to 36 min.", "r²SCAN+U single point, 9 runs (20 atoms, spin-polarised): from 58 s (72 k-points) to 7.8 min (75 k-points) on 16 vCPUs (Intel Xeon), summing to 29 min.", "UppASD, classical Heisenberg Monte Carlo temperature scan with the model's ground state and spin waves (4 spins and 24 couplings per cell, supercells of some thousands of spins): 24 s on 16 vCPUs (AMD EPYC).", "Together these used 10 vCPU-hours."]}}